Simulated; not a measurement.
{"formula": "Sr2CaAs2", "space_group": "Ibam", "property": "orbital make-up of the electronic states", "method": {"name": "r²SCAN+rVV10, with Löwdin's projections of the states", "program": "our DFT code", "known_error": "In our tests on 61 crystals, our DFT code and VASP agreed within 0.05 eV on a centre and 1 point on a share nine times in ten, but another choice of orbitals often changes a share by 10 to 60% of itself, and typically moves a centre by 0.1 eV, or by 0.3 for an early metal's d and 0.7 for a metal's p."}, "notes": ["Our DFT code projects the states on free atoms' orbitals, made orthogonal by Löwdin's method, and our own script averages over energy, so counts and shares are approximate.", "A shell's centre is the mean energy of the middle 80% of its filled states, over all its element's atoms, and its marks are the means around their 10% and 90% points. Its count includes its share of the bonds, so a formally empty shell has one too.", "Energies are from the valence-band top, and states are counted down to −17 eV. A shell may have gaps between its marks, so its centre is a mean and needn't be a level. Weight in a distant band can pull a mark far out, and the centre too.", "The shares of the highest filled and the lowest empty state are means over any states that are degenerate with them. Those within 0.3 eV can differ, since a flatter band nearby can outweigh that state.", "The rest of the states lies in shells that aren't named, such as most elements' outer s, or in no orbital, as between the atoms. At the lowest empty state it is so large that the named shells are a poor description. Most metals' empty p shells aren't projected on, so their neighbours' counts and shares take in part of that weight.", "The empty d shells of Sr and Ca are projected on for the shares, and not for the counts.", "The d shells of Sr and Ca are wide enough to take in part of the neighbours' states, so their weight in the filled states can be too high.", "The remaining notes are on the crystal's structure and ground state.", "The gap in r²SCAN+rVV10 is typically 20 to 30% too narrow, by our tests."], "caution": "The crystal's structure or ground state is in some doubt; see the notes after the results.", "structure": {"cell": {"a": 7.843, "b": 12.168, "c": 6.66}, "sites": [["Sr", "8j", 0.1412, 0.3538, 0], ["Ca", "4a", 0, 0, 0.25], ["As", "8j", 0.2485, 0.1109, 0]], "relaxed_in": "r²SCAN+rVV10", "starting_structure": "a calculated one from the Alexandria database"}, "values": {"filled_shells": {"As 4s": {"electrons_per_atom": 1.8, "centre_eV": -9.26, "lower_mark_eV": -9.5, "upper_mark_eV": -9.1}, "As 4p": {"electrons_per_atom": 5.0, "centre_eV": -1.18, "lower_mark_eV": -2.1, "upper_mark_eV": -0.5}}, "shares_within_0.3_eV_of_the_valence_band_top_percent": {"As 4p": 83, "Sr 4d": 9, "Ca 3d": 5, "the rest": 3}, "shares_within_0.3_eV_of_the_conduction_band_bottom_percent": {"Sr 4d": 58, "Ca 3d": 23, "As 4p": 3, "As 4s": 2, "the rest": 14}, "shares_of_the_highest_filled_state_percent": {"As 4p": 93, "Ca 3d": 2, "the rest": 4}, "shares_of_the_lowest_empty_state_percent": {"As 4s": 28, "Sr 4d": 8, "As 4p": 4, "Ca 3d": 3, "the rest": 57}}, "ground_state": {"method": "r²SCAN+rVV10", "program": "our DFT code", "energy_above_hull_meV_per_atom": 56, "magnetic_order": "none"}, "notes_on_the_results": {"notes": ["The remaining notes are on the crystal's structure and ground state.", "Learned potentials relaxed some other structures of this formula and put them higher, and DFT didn't calculate them, so one may still be lower."]}, "run_times": {"this_property": ["Our DFT code, r²SCAN+rVV10 single point with density of states, 2 runs (10 atoms, 5×5×5 k-mesh, 10×10×10 k-mesh for the density of states): 35 s each on 16 vCPUs (AMD EPYC).", "Of these, the runs added for the analysis of the shells (methods run: r²SCAN+rVV10) used 9.3 vCPU-minutes.", "Of these, the runs added for the analysis of the band edges (methods run: r²SCAN+rVV10) used 9.3 vCPU-minutes.", "A calculation may also rest on runs that weren't added for it."]}}